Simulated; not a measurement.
{"formula": "Li3NpAs2", "space_group": "P-3m1", "property": "relaxed structure and formation energy", "method": {"name": "r²SCAN", "program": "dft", "known_error": "On compounds of Pa to Cm in our tests, with or without rVV10, it missed over 50 measured formation enthalpies by 0.07 to 0.08 eV per atom and 147 volumes by 2.2% on average."}, "notes": ["A learned potential took the relaxation's first steps, and DFT finished it. No distortion of lower symmetry was looked for, except any that an order of spins or orbitals brings, so the crystal may be unstable against one.", "The values with spin–orbit coupling rest on a further run, with no atom moved and the spins started along c. All the others leave it out. With Pa to Cm we haven't tested the coupling's effect on the formation energy against measurement, and it can differ much between functionals and between programs.", "The hull is built from a list of measured and predicted phases of these elements, in the same method. Most of those were relaxed by a learned potential and then loosely by DFT, which in a few left the potential's cell as it was.", "In our tests the cohesive energies of Th to Cm missed by up to 1 eV per atom.", "The states at the Fermi level are averaged over about 0.1 eV.", "A label such as Li1 counts that element's sites, in the structure's order.", "Our list of phases has no other structure of this formula, so none was compared.", "A partly filled 5f shell has several states in r²SCAN, and a calculation can end in one that is up to 0.1 eV per atom above the lowest, with another gap and another ranking of the magnetic orders. In our tests, r²SCAN's volumes for metals with moments on uranium, plutonium or americium ran from 6% too small to 15% too large.", "The moments on neptunium are the spins alone, without the orbital moment, which opposes the spin and is usually as large or larger. The real moments on neptunium, and their order, may be quite different, and in many such metals they vanish.", "Neptunium has no stable isotope, so this crystal is radioactive.", "r²SCAN can give a metal moments that are too large, or that the real one lacks, and can choose the wrong order."], "caution": "Some of these results are doubtful; see the notes after them.", "structure": {"cell": {"a": 4.272, "c": 6.888}, "sites": [["Li", "1a", 0, 0, 0], ["Li", "2d", "1/3", "2/3", 0.1435], ["Np", "1b", 0, 0, 0.5], ["As", "2d", "1/3", "2/3", 0.7545]], "relaxed_in": "r²SCAN", "before_relaxation": {"source": "a calculated one from the Open Quantum Materials Database", "left_out_as_compressed": true, "compared_with": "the relaxed cell, which is over 3% larger"}}, "values": {"formation_energy_eV_per_atom": -1.046, "energy_above_hull_meV_per_atom": 0, "cohesive_energy_eV_per_atom": 3.52, "band_gap_eV": 0.0, "states_at_fermi_level_per_eV_per_atom": 0.06, "unenhanced_sommerfeld_coefficient_mJ_per_K2_per_mol_of_atoms": 0.15, "density_g_per_cm3": 6.22, "volume_Å3_per_atom": 18.14, "magnetic_order": "ferromagnetic", "kind_of_order_is_decided_in_this_method": false, "net_moment_μB_per_formula_unit": 4.0, "formation_energy_with_spin_orbit_eV_per_atom": -1.005, "band_gap_with_spin_orbit_eV": 0.0, "states_at_fermi_level_with_spin_orbit_per_eV_per_atom": 0.08, "dimensions_of_bonding": 3, "is_polar": false, "nearest_neighbours_Å": {"Li–As": 2.56, "Li–Li": 2.66, "Np–As": 3.03}, "neighbours": {"Li1": "6 Li at 2.66 Å, 6 As at 2.99 Å and 2 Np at 3.44 Å", "Li2": "4 As (3 at 2.56 and 1 at 2.68 Å), 3 Li at 2.66 Å and 3 Np at 3.48 Å [LiAs₄ tetrahedron, angles 106 to 113°; 3 more Li at 3.16 Å]", "Np": "6 As at 3.03 Å and 8 Li (2 at 3.44 and 6 at 3.48 Å) [NpAs₆ octahedron]", "As": "7 Li (3 at 2.56, 1 at 2.68 and 3 at 2.99 Å) and 3 Np at 3.03 Å"}, "lowest_mixture_of_other_formulas": [{"formula": "Li3As", "space_group": "P6_3/mmc", "share_of_atoms": 0.667, "formation_energy_eV_per_atom": -0.823, "structure_is_from": "the Materials Project"}, {"formula": "NpAs", "space_group": "Fm-3m", "share_of_atoms": 0.333, "formation_energy_eV_per_atom": -1.378, "structure_is_from": "the Materials Project"}], "energy_above_that_mixture_meV_per_atom": -38}, "notes_on_the_results": {"notes": ["Through its 6 As, Li1 shares faces with 6 Li and 2 Np, edges with 6 Li, and corners with 6 Li (Li–As–Li 130°) and 12 Np. Through its 4 As, Li2 shares faces with 3 Li, edges with 3 Li and 3 Np, and corners with 9 Li (Li–As–Li 113 to 130°) and 6 Np. Through its 6 As, Np shares faces with 2 Li, edges with 6 Li and 6 Np, and corners with 24 Li.", "The formation energy is relative to bcc Li, α-Np and black As (not its usual form).", "The relaxed crystal is itself among the listed phases, one from OQMD.", "The magnetic order is undecided, since the lowest states are too close to rank with confidence.", "It has no gap, as the valence and conduction bands overlap, by at least 0.69 eV. DFT can miss strong correlation in the 5f bands of neptunium, so the real states at the Fermi level may be quite different.", "With spin–orbit coupling it has no gap, as the valence and conduction bands, of both spins together, overlap by at least 0.44 eV. Without it there is none, as they overlap by at least 0.69 eV. The two overlaps come from different k-points, so a change in them needn't all be the coupling's."]}, "run_times": {"relaxation_and_ground_state": ["The learned potential PET-OMat, first guess at the structure, which DFT may not use (6 atoms): 12 s on 4 vCPUs (AMD EPYC).", "r²SCAN single point, 7 runs (spin-polarised): from 28 s (6 atoms, 144 k-points) to 2.0 min (6 atoms, 1,176 k-points) on 4 vCPUs (Intel Xeon), summing to 6.2 min.", "r²SCAN single point, 6 runs (spin-polarised): from 8 s (12 atoms, 588 k-points) to 33 s (24 atoms, 80 k-points, light settings) on 16 vCPUs, summing to 2.3 min.", "r²SCAN relaxation (6 atoms, 450 k-points, spin-polarised, 7 steps): 49 s on 16 vCPUs (Intel Xeon).", "r²SCAN single point with band energies, 5 runs (6 atoms, 1,176 k-points, spin-polarised): from 12 s (bands at 24 k-points) to 55 s (bands at 823 k-points) on 16 vCPUs, summing to 2.1 min.", "r²SCAN single point with density of states (6 atoms, 240 k-points, 1,920-point k-mesh for the density of states, spin-polarised): 18 s on 16 vCPUs (Intel Xeon).", "r²SCAN+SOC single point with density of states (6 atoms, 240 k-points, 1,920-point k-mesh for the density of states): 54 s on 16 vCPUs (Intel Xeon).", "r²SCAN+SOC single point with band energies (6 atoms, 240 k-points, bands at 18 k-points): 3.2 min on 4 vCPUs (Intel Xeon).", "Together these used 2.4 vCPU-hours."]}}